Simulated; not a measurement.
{"material": "amorphous SiO₂/largely crystalline HfO₂ with an oxide layer of 75% Ra and 25% Y", "family": "dipole layers between amorphous silica and largely crystalline hafnia", "design": {"dopant": "Ra", "codopant": "Y", "share": 25}, "added_cations_1e14_per_cm2": {"Ra": 5.44, "Y": 1.81}, "method": "Learned potentials made this structure. NEP89 quenched the two films, and PET-MAD relaxed them, and then, with every mass set to 25 u, melted the middle of the stack at 5000 K, held it at 3200 K for 4.5 ps, cooled it to 1400 K in 9 ps and then to 100 K, and relaxed it. r²SCAN at 500 eV (PAW, Γ point, dipole correction) then relaxed it for up to 12 steps, towards 0.12 eV/Å. Atoms tagged 0 stayed where the potentials put them, and those tagged 2 moved as one body. The undoped stacks' and crystalline oxides' values were calculated beforehand in the DFT code, with the same PAW files. A threshold shift is the vacuum step of a blank, which is the same stack with a layer of HfO₂, less this stack's.", "check_against_measurements": "This method missed its check: for six elements, differences between mean shifts were 0.32 V off, where 0.25 was allowed and predicting no change gives 0.44. That supports a large change's direction, and not its size. The other quantities are unchecked. No measured shift was compared for Ra. Measured with Y alone, in other stacks: −0.14 V for 0.1 nm of its oxide, and −0.22 V for 0.7 nm (Zheng et al., IEEE Transactions on Electron Devices, 2022).", "limits": "There is no silicon channel, gate metal or fixed charge, and the layer was put at the interface by hand. The potentials have no explicit long-range electrostatics. PET-MAD's energies favour large dipoles more than r²SCAN's do, so it probably exaggerates differences between layers. The slab's free faces can set its gap. The melt's height is fixed by an assumed volume for each oxide, which the added thickness mostly repeats.", "note": "This is one small glass. Its step scatters from glass to glass by 0.6 to 1.2 V, depending on the layer, so only the mean of many is a prediction. A state's shares are as the DFT code divides it among the atoms, and another division would give other shares.", "zero_of_the_shifts": "The blank only adds HfO₂ to HfO₂, which should shift nothing, yet its vacuum step lies 0.26 ± 0.05 V from that of the stack with no layer, for an unknown cause. So the zero of these shifts is unsure by about that much, and those from the blank were mostly more negative than the measured ones.", "threshold_shift_of_all_cells_V": {"mean": -0.952, "standard_error": 0.089, "cells": 128, "mean_from_the_stack_with_no_layer": -0.687}, "r2SCAN": {"vacuum_step_hafnia_less_silica_eV": 0.14, "slab_gap_eV": 3.279, "highest_filled_state_shares": {"O": 0.94, "Si": 0.0, "Hf": 0.03, "Y": 0.0, "Ra": 0.02}, "lowest_empty_state_shares": {"O": 0.6, "Si": 0.07, "Hf": 0.02, "Y": 0.06, "Ra": 0.24}, "threshold_shift_V": -0.888, "largest_force_left_eV_per_angstrom": 0.108, "dopants": {"Ra": {"effective_coordination_number": 5.19, "oxygen_bond_angstrom": 2.765, "share_of_its_oxygens_on_Si": 0.48, "share_of_its_oxygens_on_Hf": 0.48}, "Y": {"effective_coordination_number": 4.51, "oxygen_bond_angstrom": 2.199, "share_of_its_oxygens_on_Si": 0.33, "share_of_its_oxygens_on_Hf": 0.56}}, "Si_O_Si_bridges": 44, "oxygens_on_one_Si": 8, "O_O_bonds": 0}, "structure_from_the_learned_potentials": {"cell_angstrom": [10.5, 10.5, 30.0], "elements": "O Si Si O Si Si O O O O O O O O Si Si O Si O O Si O Si O O O O O O O O O Si Si Si Si O Si O O O O O O O O O Si Si Si O O Si O Si Si Si O O Si O Si O O O O O O O O Si O O O O Hf O Hf Hf O O Hf O O Hf O O O O O O O O O Hf O O O O Hf Hf O Hf Hf Hf O O Hf O Hf O O Hf Hf Hf O Hf O Hf Hf O Hf O O O O O O O O O O O O Hf O O Hf O O Hf Hf O O O Y O O Y Ra Ra O Ra Ra O Ra O O Ra O O", "tags": "00111101010010011110101010000111100000111001111110000100010111100000100121211221211121122222111212121221122221222221121211111112212111122221121211111111111111111", "positions_angstrom": [[3.792, 8.636, 7.751], [7.759, 6.128, 6.018], [8.603, 0.979, 8.722], [6.79, 0.533, 12.656], [10.238, 8.88, 8.842], [1.952, 9.597, 10.921], [2.529, 9.743, 5.822], [4.083, 4.965, 9.925], [0.84, 8.974, 7.625], [9.678, 7.371, 9.085], [9.82, 1.981, 8.153], [0.315, 0.647, 6.133], [2.667, 8.161, 11.092], [5.934, 2.507, 5.727], [5.158, 8.145, 8.492], [7.63, 4.178, 13.24], [8.718, 5.007, 9.927], [3.127, 1.298, 9.086], [6.696, 3.387, 14.228], [5.305, 6.587, 8.11], [2.536, 0.27, 13.756], [7.894, 6.068, 7.629], [4.257, 8.079, 11.487], [7.062, 10.428, 5.682], [6.92, 3.089, 9.693], [6.581, 5.103, 5.57], [7.075, 1.338, 7.88], [5.059, 8.904, 5.444], [7.426, 7.683, 5.609], [5.123, 8.043, 10.101], [4.147, 0.815, 13.64], [8.496, 5.31, 13.951], [7.669, 4.053, 10.744], [0.003, 4.905, 6.157], [1.467, 10.311, 6.906], [2.9, 5.617, 5.951], [6.392, 8.9, 7.749], [5.436, 4.038, 6.035], [4.588, 7.094, 12.694], [5.705, 9.24, 14.327], [6.262, 0.459, 10.154], [0.161, 3.307, 6.003], [8.515, 2.015, 5.831], [8.484, 3.307, 12.014], [4.674, 9.575, 11.963], [0.52, 9.44, 10.179], [2.57, 2.747, 9.623], [7.477, 0.13, 11.173], [5.749, 1.88, 9.578], [7.073, 1.446, 6.261], [10.377, 5.223, 7.756], [4.625, 1.343, 8.459], [3.629, 8.592, 6.115], [6.776, 4.883, 11.857], [6.535, 8.962, 6.11], [9.963, 1.967, 6.533], [4.356, 5.309, 8.375], [4.789, 2.532, 10.779], [9.2, 5.596, 5.436], [3.553, 3.607, 10.653], [2.937, 0.168, 10.222], [5.384, 10.33, 13.182], [9.048, 9.943, 8.431], [1.372, 5.433, 5.483], [4.016, 4.548, 5.364], [2.956, 5.472, 7.576], [5.168, 4.098, 7.65], [2.117, 0.875, 7.98], [8.611, 1.125, 10.365], [3.246, 7.139, 5.543], [9.157, 5.873, 8.608], [8.094, 9.199, 11.23], [4.298, 7.472, 24.636], [2.552, 9.485, 14.719], [0.8, 10.287, 24.591], [6.036, 0.1, 20.561], [4.32, 9.186, 20.872], [0.8, 3.667, 23.101], [4.3, 8.918, 23.114], [7.803, 1.208, 20.886], [6.052, 5.082, 22.62], [2.539, 5.277, 20.529], [7.77, 6.476, 20.685], [4.367, 1.259, 20.76], [4.299, 3.666, 23.104], [7.766, 7.995, 17.131], [6.225, 3.994, 18.964], [6.052, 10.332, 22.63], [0.799, 5.032, 24.576], [7.797, 10.286, 24.591], [7.802, 5.033, 24.576], [2.55, 5.081, 22.62], [9.296, 4.04, 18.96], [4.432, 8.204, 16.988], [2.705, 0.061, 20.415], [7.797, 2.228, 24.632], [2.228, 6.395, 18.69], [7.797, 7.473, 24.635], [6.165, 1.452, 18.86], [6.049, 6.328, 24.206], [7.869, 7.94, 19.155], [4.298, 2.226, 24.634], [0.8, 8.92, 23.117], [0.495, 2.837, 19.162], [7.753, 2.643, 19.496], [2.55, 2.552, 22.819], [9.55, 7.806, 22.825], [7.8, 8.92, 23.115], [9.548, 10.332, 22.635], [5.999, 5.369, 20.474], [6.049, 7.805, 22.823], [2.549, 10.333, 22.632], [9.549, 6.327, 24.206], [9.548, 1.085, 24.215], [2.549, 6.328, 24.206], [0.782, 9.201, 21.0], [9.487, 5.376, 20.55], [0.8, 2.229, 24.631], [9.584, 0.049, 20.48], [6.049, 1.081, 24.213], [4.144, 3.38, 17.135], [0.787, 7.849, 19.438], [7.792, 3.958, 21.032], [3.136, 1.08, 18.612], [0.633, 3.947, 20.917], [6.063, 9.242, 19.022], [9.361, 1.48, 18.861], [9.548, 2.553, 22.821], [4.304, 10.284, 24.588], [0.92, 3.08, 17.23], [4.3, 5.032, 24.577], [4.196, 6.479, 20.477], [0.807, 6.468, 20.875], [0.922, 1.156, 20.284], [4.391, 7.968, 19.007], [9.55, 5.081, 22.619], [6.048, 2.553, 22.82], [7.798, 3.668, 23.102], [2.55, 7.807, 22.824], [4.363, 3.969, 20.882], [4.373, 2.672, 19.068], [2.549, 1.083, 24.214], [7.88, 9.201, 20.885], [0.8, 7.473, 24.635], [6.094, 6.69, 18.842], [3.853, 7.722, 14.988], [2.485, 3.727, 19.223], [9.72, 9.231, 18.941], [2.432, 4.713, 17.171], [1.436, 0.447, 16.837], [0.538, 2.405, 11.839], [2.757, 3.822, 11.998], [4.099, 3.584, 14.288], [7.577, 5.437, 16.755], [1.73, 10.318, 12.37], [6.501, 10.18, 16.667], [1.744, 1.559, 14.261], [3.084, 5.786, 15.384], [7.396, 7.474, 12.834], [2.465, 9.023, 18.993], [9.607, 6.696, 18.918]]}, "structure_after_r2SCAN": {"cell_angstrom": [10.5, 10.5, 30.0], "elements": "O Si Si O Si Si O O O O O O O O Si Si O Si O O Si O Si O O O O O O O O O Si Si Si Si O Si O O O O O O O O O Si Si Si O O Si O Si Si Si O O Si O Si O O O O O O O O Si O O O O Hf O Hf Hf O O Hf O O Hf O O O O O O O O O Hf O O O O Hf Hf O Hf Hf Hf O O Hf O Hf O O Hf Hf Hf O Hf O Hf Hf O Hf O O O O O O O O O O O O Hf O O Hf O O Hf Hf O O O Y O O Y Ra Ra O Ra Ra O Ra O O Ra O O", "tags": "00111101010010011110101010000111100000111001111110000100010111100000100121211221211121122222111212121221122221222221121211111112212111122221121211111111111111111", "positions_angstrom": [[3.792, 8.636, 7.751], [7.759, 6.128, 6.018], [8.61, 0.994, 8.748], [6.784, 0.765, 12.614], [10.262, 8.885, 8.872], [1.978, 9.64, 10.976], [2.529, 9.743, 5.822], [4.077, 4.954, 9.91], [0.84, 8.974, 7.625], [9.684, 7.376, 9.064], [9.82, 1.981, 8.153], [0.315, 0.647, 6.133], [2.729, 8.233, 11.216], [5.934, 2.507, 5.727], [5.158, 8.145, 8.492], [7.652, 4.264, 13.227], [8.719, 5.002, 9.904], [3.125, 1.299, 9.094], [6.739, 3.459, 14.217], [5.305, 6.587, 8.11], [2.553, 0.432, 13.763], [7.894, 6.068, 7.629], [4.343, 8.179, 11.528], [7.062, 10.428, 5.682], [6.88, 3.137, 9.703], [6.581, 5.103, 5.57], [7.075, 1.338, 7.88], [5.059, 8.904, 5.444], [7.426, 7.683, 5.609], [5.123, 8.079, 10.092], [4.145, 0.971, 13.567], [8.553, 5.378, 13.919], [7.65, 4.097, 10.758], [0.003, 4.905, 6.157], [1.467, 10.311, 6.906], [2.9, 5.617, 5.951], [6.392, 8.9, 7.749], [5.436, 4.038, 6.035], [4.725, 7.231, 12.743], [5.776, 9.479, 14.324], [6.313, 0.482, 10.122], [0.161, 3.307, 6.003], [8.515, 2.015, 5.831], [8.475, 3.363, 12.011], [4.782, 9.685, 11.928], [0.565, 9.399, 10.208], [2.551, 2.738, 9.632], [7.506, 0.246, 11.203], [5.739, 1.896, 9.595], [7.073, 1.446, 6.261], [10.377, 5.223, 7.756], [4.625, 1.343, 8.459], [3.629, 8.592, 6.115], [6.802, 4.985, 11.855], [6.535, 8.962, 6.11], [9.963, 1.967, 6.533], [4.356, 5.309, 8.375], [4.761, 2.524, 10.781], [9.2, 5.596, 5.436], [3.533, 3.605, 10.655], [2.966, 0.14, 10.191], [5.413, 10.507, 13.146], [9.069, 9.954, 8.478], [1.372, 5.433, 5.483], [4.016, 4.548, 5.364], [2.956, 5.472, 7.576], [5.168, 4.098, 7.65], [2.117, 0.875, 7.98], [8.638, 1.218, 10.37], [3.246, 7.139, 5.543], [9.157, 5.873, 8.608], [8.163, 9.342, 11.366], [4.483, 7.864, 24.59], [2.568, 9.668, 14.746], [0.986, 10.678, 24.545], [6.214, 0.468, 20.504], [4.507, 9.558, 20.828], [0.985, 4.059, 23.055], [4.486, 9.31, 23.068], [7.979, 1.582, 20.852], [6.237, 5.473, 22.573], [2.718, 5.655, 20.485], [7.96, 6.84, 20.63], [4.537, 1.615, 20.709], [4.484, 4.058, 23.057], [7.999, 8.356, 17.076], [6.432, 4.355, 18.906], [6.237, 10.723, 22.583], [0.984, 5.424, 24.53], [7.982, 10.678, 24.544], [7.987, 5.425, 24.53], [2.735, 5.472, 22.574], [9.486, 4.388, 18.925], [4.584, 8.536, 16.972], [2.867, 0.423, 20.37], [7.982, 2.62, 24.586], [2.366, 6.734, 18.652], [7.982, 7.865, 24.588], [6.336, 1.802, 18.815], [6.234, 6.72, 24.16], [8.047, 8.304, 19.09], [4.483, 2.618, 24.588], [0.985, 9.312, 23.07], [0.7, 3.183, 19.138], [7.934, 2.993, 19.458], [2.735, 2.944, 22.773], [9.735, 8.197, 22.778], [7.985, 9.311, 23.069], [9.733, 10.724, 22.588], [6.192, 5.722, 20.409], [6.234, 8.197, 22.777], [2.734, 10.724, 22.586], [9.734, 6.719, 24.16], [9.733, 1.477, 24.169], [2.734, 6.72, 24.16], [0.965, 9.571, 20.961], [9.674, 5.744, 20.502], [0.985, 2.62, 24.584], [9.762, 0.41, 20.434], [6.234, 1.473, 24.167], [4.293, 3.712, 17.119], [0.974, 8.205, 19.409], [7.976, 4.328, 20.985], [3.194, 1.488, 18.606], [0.818, 4.328, 20.874], [6.256, 9.602, 18.978], [9.55, 1.83, 18.82], [9.734, 2.945, 22.774], [4.489, 10.676, 24.542], [1.083, 3.417, 17.204], [4.486, 5.424, 24.53], [4.377, 6.839, 20.413], [0.988, 6.849, 20.861], [1.078, 1.525, 20.301], [4.6, 8.332, 18.973], [9.735, 5.472, 22.572], [6.233, 2.945, 22.774], [7.983, 4.059, 23.055], [2.735, 8.198, 22.778], [4.557, 4.342, 20.838], [4.523, 3.018, 19.022], [2.734, 1.475, 24.168], [8.072, 9.573, 20.826], [0.985, 7.864, 24.589], [6.292, 7.05, 18.796], [3.968, 7.991, 15.012], [2.666, 4.102, 19.206], [9.937, 9.601, 18.886], [2.584, 5.036, 17.143], [1.385, 0.667, 16.898], [0.536, 2.529, 11.977], [2.757, 3.893, 11.986], [4.152, 3.774, 14.289], [7.932, 5.718, 16.813], [1.741, 10.458, 12.37], [6.624, 10.528, 16.615], [1.75, 1.708, 14.274], [3.22, 6.068, 15.363], [7.462, 7.596, 12.981], [2.644, 9.38, 18.955], [9.798, 7.05, 18.871]]}, "run_times": ["melt and quench of 2 cells with the learned potential PET-MAD, 64 runs (161 atoms): 4,298 to 8,013 s each on 4 vCPUs (AMD EPYC).", "r²SCAN relaxation, 128 runs (161 atoms): 317 to 2,439 s each on 16 vCPUs (AMD EPYC, Intel Xeon).", "HSE06 single point, 4 runs (161 atoms): 705 to 939 s each on 16 vCPUs (AMD EPYC, Intel Xeon)."]}